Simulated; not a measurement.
{"fragment": "CHCHCHCHCHC", "formula": "C6H5", "face": "RuAl(110)", "about": "Part of a network of reactions for the thermal atomic layer deposition of RuAl on itself. The slab was cut from the crystal at rev-vdW-DF2's lattice (a = 2.993 Å), and is 6.3 Å thick, with its lowest 50% of atoms held and Al and Ru outermost. In rev-vdW-DF2 its surface energy is 42% above that of the lowest face that was tried, (100), at chemical potentials midway between those of the film's equilibria with its two neighbouring solids. In rev-vdW-DF2's tests of this slab with Cl, CO and an adatom, a finer k-mesh than the energies' moved an energy of adsorption by up to 0.007 eV (0.4%), a wider cell (where the site was the same) by 0.01 eV (0.6%), and more held layers by 0.05 eV (2.7%), where the percentages are of those energies' mean size. The clean slab has no moment in rev-vdW-DF2, but r²SCAN+rVV10 has a magnetic state that is 1 meV an atom lower, which isn't used.", "method": "Plane-wave PAW DFT. rev-vdW-DF2 made the structures and vibrations, from starts that learned potentials proposed, and r²SCAN+rVV10, optB88-vdW and RPBE are single points on those structures. optB88-vdW is close kin to rev-vdW-DF2, so their agreement shows little, and RPBE has no dispersion, so it binds large fragments too weakly. A star marks what is adsorbed. Each fragment is alone in its cell on a clean face, where a film that grows is crowded and rough. Energies are electronic, with no zero-point energy unless they say so. The slab is Al32Ru32, with its lowest 32 atoms held, in a cell of 1.01 nm² by 22.5 Å, with a dipole correction. Its k-mesh is 2×2 shifted for structures and 3×3 for energies, which are extrapolated from a Gaussian smearing of 0.2 eV. Each energy had a search for lower electronic states. rev-vdW-DF2's also tested for a magnet, and the other methods have spin only where it found one. Free molecules and solids were relaxed in rev-vdW-DF2 too, in cells and meshes of their own, and each method has one cutoff for them and the slab. Atoms count as bonded within 1.22 times the sum of their covalent radii plus 0.1 Å, and hollows of different stacking aren't told apart. Wavenumbers are with the slab held still, so by the reduced mass the stretch of a bond to one of its atoms is too low, by up to about half where that atom is much the lighter.", "search": "The learned potential PET-MAD relaxed 112 starts, which were made by docking it at random sites. It then tried 96 changes to the lowest. Another learned potential relaxed 144 more starts. DFT relaxed 5 of the proposed structures.", "known_errors": ["Against 9 binding energies of H, O and small molecules on Ru, Rh and Ir, derived from measurements, the mean absolute error was 0.33 eV (29% of the mean size) in rev-vdW-DF2, 0.49 (43%) in r²SCAN+rVV10, 0.33 (29%) in optB88-vdW and 0.29 (25%) in RPBE. In rev-vdW-DF2, all of them were too strong. RPBE's error is mostly that of NH₃ and two alkanes, which it binds too weakly or not at all. In rev-vdW-DF2, 7 differences between them of over 0.2 eV (0.61 on average) were 25% off, and 100% had the right sign. So rev-vdW-DF2 missed our pass mark (0.2 eV and 25%, with differences under 50% off and 85% right in sign). Trends between faces are barely tested. No measured case had a halogen, a precursor or a large ligand, or was on Mo or a compound.", "A random 75 early fragments were searched again, about three times as hard and from another seed. In rev-vdW-DF2 that found a state over 0.1 eV lower (3% of a mean formation energy) in 6 of them, by at most 0.8 eV. The larger ones among them had had about 50 to 65 starts on PET-MAD, where later ones have 112."], "first_starts_that_became_something_else_on_PET-MAD": {"cyclo[CCHCHCHCHCH]*": 6, "CHCCHCHCHC* + H*": 2, "CCHCHCHCHC* + H*": 1, "cyclo[CCCHCCHCH]* + 2 H*": 1, "others": 5}, "formation_energy_eV": {"reaction": "6 CH4(g) → CHCHCHCHCHC* + 9.5 H2(g)", "rev-vdW-DF2": 5.48, "r²SCAN+rVV10": 6.0, "optB88-vdW": 5.69, "RPBE": 7.56, "range": "2.08 eV, 34% of their mean size (0.52 eV without RPBE)", "signs": "agree"}, "in_rev-vdW-DF2": {"bonded": "C to 1 Al and 2 Ru (×2); C to 1 Ru (×2); C to 1 Al and 1 Ru (×2)", "bonds_to_the_slab_Å": {"C1–Ru(s)": [1.89, 2.07], "C1–Al(s)": [2.51], "C2–Ru(s)": [2.15], "C4–Ru(s)": [2.34], "C4–Al(s)": [2.47], "C6–Ru(s)": [2.31], "C6–Al(s)": [2.52], "C8–Ru(s)": [2.15], "C10–Ru(s)": [2.06, 2.27], "C10–Al(s)": [2.42]}, "own_bonds_Å": {"C1–C2": 1.42, "C2–C4": 1.45, "C4–C6": 1.52, "C6–C8": 1.45, "C8–C10": 1.44}, "bader_charge_e": -1.62, "bader_charges_e": {"C1": -0.68, "C2": -0.08, "C4": -0.24, "C6": -0.25, "C8": -0.1, "C10": -0.47}, "work_function_eV": {"clean": 4.91, "with_it": 4.31}, "d_band_centre_of_the_bonded_atoms_when_clean_eV": -0.83, "largest_move_of_a_slab_atom_Å": 0.18, "wavenumbers_cm-1": "151 196 234 261 274 325 376 436 455 476 492 585 644 765 785 835 879 928 941 1029 1090 1174 1188 1227 1260 1321 1348 1365 2824 2961 2999 3002 3033", "poses_and_their_eV_above_it_on_the_structures_mesh": [["C to 1 Al and 2 Ru (×2); C to 1 Ru (×2); C to 1 Al and 1 Ru (×2)", 0.0], ["C to 1 Al and 2 Ru (×2); C to 1 Ru (×3); C to 1 Al and 1 Ru; H to 1 Al", 0.02], ["C to 1 Al and 2 Ru (×2); C to 1 Ru (×3); C to 1 Al and 1 Ru", 0.32], ["C to 1 Al and 2 Ru (×2); C to 1 Ru (×2); C to 1 Al", 0.33], ["C to 1 Al and 2 Ru (×2); C to 1 Ru; C to 1 Al and 1 Ru", 0.36]], "structure_Å": "C1 0.00 0.00 1.35; C2 -0.75 -0.87 2.18; H3 -0.27 -1.51 2.93; C4 -2.19 -0.93 1.97; H5 -2.70 -1.75 2.49; C6 -2.97 0.37 1.94; H7 -2.38 1.17 2.42; C8 -4.38 0.54 2.23; H9 -4.61 1.35 2.94; C10 -5.51 -0.11 1.62; H11 -6.43 0.22 2.15; Al(s) -1.70 1.15 -0.10; Ru(s) -0.86 -1.42 0.11; Ru(s) 0.91 1.10 0.12; Al(s) -3.40 -1.46 -0.11; Ru(s) -4.24 1.06 0.14; Al(s) -6.85 1.04 -0.04; Ru(s) -5.92 -1.46 0.12"}, "run_times": ["a search for a fragment's poses with the learned potential PET-MAD (75 atoms): 546 s on 16 vCPUs (AMD EPYC).", "relaxations with a learned potential, and not DFT (75 atoms): 15 s on one shared H100.", "rev-vdW-DF2 relaxation of a slab, 6 runs (64 to 75 atoms): 22 to 124 s each on 16 vCPUs (AMD EPYC, Intel Xeon).", "rev-vdW-DF2 single point on a slab, with a search for lower electronic states, 3 runs (64 to 75 atoms): 40 to 566 s each on 16 vCPUs (Intel Xeon).", "r²SCAN+rVV10 single point on a slab, with a search for lower electronic states, 2 runs (64 to 75 atoms): 60 to 109 s each on 16 vCPUs (AMD EPYC).", "optB88-vdW single point on a slab, with a search for lower electronic states, 2 runs (64 to 75 atoms): 50 to 61 s each on 16 vCPUs (Intel Xeon).", "RPBE single point on a slab, with a search for lower electronic states, 2 runs (64 to 75 atoms): 22 to 23 s each on 16 vCPUs (AMD EPYC, Intel Xeon).", "rev-vdW-DF2 force constants of an adsorbate by finite differences in the DFT code, 2 runs (75 atoms): 298 to 368 s each on 16 vCPUs (AMD EPYC)."]}